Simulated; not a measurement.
{"formula": "GdMnSi", "space_group": "P4/nmm", "property": "phonon-limited electrical resistivity", "method": {"name": "Harmonic phonons and their coupling to each spin's electrons by linear response in PBEsol, without spin–orbit coupling, and then the Boltzmann equation with the spins held in the ground state's order, whose result our own script scales to the converged plasma energies", "program": "dft", "known_error": "It leaves out magnons and disorder of the spins, and in our tests it gave 0.24 to 0.79 times the measured resistivities of seven magnets that are ordered at 300 K, and Fe's current a polarisation of 21%, against 77% measured in a film (arXiv:2412.20531), but no crystal in those tests has f electrons among its bands."}, "notes": ["The mesh of phonons stands for a supercell 12 Å wide.", "Magnons and disorder of the spins are left out. They add to the resistivity and mix the two spins' currents, the more so the nearer the ordering temperature is, which isn't calculated here. PBEsol treats the f electrons of Gd as ordinary band electrons, which is wrong where they are nearly localised.", "A magnet's phonons are interpolated plainly, with no correction from the mesh for the Fermi surface, which can put λ a fifth or more off.", "These numbers are for spins that are held in order, which can itself make directions differ. If the real crystal orders only below 300 K, or not at all, then at 300 K its current isn't polarised, and any disordered moments may scatter more than the phonons do.", "It's in PBEsol since we don't run r²SCAN's linear response on magnets.", "The remaining notes are on the crystal's structure and ground state.", "r²SCAN can give a metal moments that are too large, or that the real one lacks, and can choose the wrong order.", "r²SCAN's large moments on Mn made several metals' volumes over 5% too large in our tests."], "caution": "Some of these results are doubtful; see the notes after them.", "values": {"resistivity_300K_microohm_cm": 98, "resistivity_by_axis_300K_microohm_cm": {"a": 120, "c": 71}, "current_weighted_mean_free_path_300K_nm": 2.4, "currents_spin_polarisation_towards_the_majority_percent": -4, "largest_size_of_that_polarisation_along_any_direction_percent": 25, "carriers_by_spin": {"majority": {"plasma_energy_eV": 1.6, "states_at_fermi_level_per_eV_per_atom": 0.36, "electron_phonon_coupling_lambda": 0.41, "transport_electron_phonon_coupling": 0.43}, "minority": {"plasma_energy_eV": 1.6, "states_at_fermi_level_per_eV_per_atom": 0.42, "electron_phonon_coupling_lambda": 0.38, "transport_electron_phonon_coupling": 0.39}}}, "structure": {"origin_choice": 2, "cell": {"a": 4.033, "c": 7.279}, "sites": [["Gd", "2c", 0.25, 0.25, 0.3427], ["Mn", "2a", 0.75, 0.25, 0], ["Si", "2c", 0.25, 0.25, 0.7867]], "relaxed_in": "r²SCAN", "starting_structure": "a calculated one from the Materials Project"}, "measured": ["The measured Curie temperature is 316 K, from magnetisation against temperature, on a polycrystal (Nikitin et al., Acta Physica Polonica A, 1997)."], "ground_state": {"method": "r²SCAN", "program": "dft", "energy_above_hull_meV_per_atom": 0, "magnetic_order": "ferrimagnetic", "kind_of_order_is_decided_in_this_method": false}, "notes_on_the_results": {"notes": ["The values aren't for the structure given, but for the one to which it relaxes again in PBEsol, where its volume is 8.4% smaller. The moments within its atoms' spheres are 14% below the ground state's, and its net moment is 7.60 μB per formula unit, against the ground state's 7.86.", "The resistivity that is given without an axis is the inverse of the conductivity's mean over directions, any mean free path is a mean too, and each plasma energy a root mean square. The mean free path is so short that a real crystal's resistivity would begin to saturate.", "The current is shared between the spins by Ziman's formula, as if only phonons scattered, and no collision flipped a spin. Its polarisation is then −4% in the mean over directions, and runs from −25% to +15% with the direction.", "Any mean free path isn't scaled to the converged plasma energies, and its convergence wasn't checked. With an eighth of the points on the mesh for the Fermi surface, the resistivity differs by up to 1%. For any spin that carries much of the current, the full mesh's density of states is within 3% of the converged one. The phonons' own mesh wasn't refined. At q = (0.5, 0, 0), q = (0.5, 0, 0.5), q = (0.5, 0.5, 0) and q = (0.5, 0.5, 0.5) in the reciprocal axes of the cell that is given, where a distortion would double the primitive cell, the phonons are merely interpolated, so an instability there could be missed.", "In PBEsol the crystal relaxed again to a volume 8% smaller than the ground state's. So a difference from a value for the structure given may be partly the structure's.", "The remaining notes are on the crystal's structure and ground state.", "Learned potentials relaxed some other structures of this formula and put them higher, and DFT didn't calculate them, so one may still be lower.", "The magnetic order is undecided, since the lowest states are too close to rank with confidence."]}, "run_times": {"this_property": ["PBEsol single point, 2 runs (6 atoms, spin-polarised): 8 s (72 k-points) and 29 s (810 k-points) on 4 vCPUs (Intel Xeon).", "PBEsol relaxation (6 atoms, 405 k-points, spin-polarised, 7 steps): 33 s on 4 vCPUs (Intel Xeon).", "PBEsol DFPT electron–phonon coupling with its ground state and Boltzmann resistivity (6 atoms, 486 k-points, 18-point q-mesh, 9,216-point fine k- and q-mesh, spin-polarised): 23 min on 60 vCPUs (Intel Xeon).", "Together these used 23 vCPU-hours."]}}